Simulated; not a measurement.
{"formula": "Sc3CuZn2", "space_group": "P4/mmm", "property": "orbital make-up of the electronic states", "method": {"name": "r²SCAN, with Löwdin's projections of the states", "program": "our DFT code", "known_error": "In our tests on 61 crystals, our DFT code and VASP agreed within 0.05 eV on a centre and 1 point on a share nine times in ten, but another choice of orbitals often changes a share by 10 to 60% of itself, and typically moves a centre by 0.1 eV, or by 0.3 for an early metal's d and 0.7 for a metal's p."}, "notes": ["Our DFT code projects the states on free atoms' orbitals, made orthogonal by Löwdin's method, and our own script averages over energy, so counts and shares are approximate.", "A shell's centre is the mean energy of the middle 80% of its filled states, over all its element's atoms, and its marks are the means around their 10% and 90% points. Its count includes its share of the bonds, so a formally empty shell has one too.", "In our tests against measurement (in arXiv:1505.05245 and arXiv:2007.11150), r²SCAN put the d states of Zn and Cd 1.6 to 3.2 eV too high.", "Energies are from the Fermi level, and states are counted down to −12 eV, or −17 for Sc 3d and Zn 3d. A shell may have gaps between its marks, so its centre is a mean and needn't be a level. Weight in a distant band can pull a mark far out, and the centre too.", "Densities of states are of both spins, and are converged to about 5%, except beside narrow peaks and in dips. Those at the Fermi level are averaged over about 0.1 eV, so beside a steep edge they take in its tail.", "The rest of the states lies in shells that aren't named, such as most elements' outer s, or in no orbital, as between the atoms. Most metals' empty p shells aren't projected on, so their neighbours' counts and shares take in part of that weight.", "The d shell of Sc is wide enough to take in part of the neighbours' states, so its weight in the filled states and at the Fermi level can be too high."], "values": {"filled_shells": {"Sc 3d": {"electrons_per_atom": 2.1, "centre_eV": -1.68, "lower_mark_eV": -4.4, "upper_mark_eV": -0.2}, "Cu 3d": {"electrons_per_atom": 9.7, "centre_eV": -3.35, "lower_mark_eV": -3.8, "upper_mark_eV": -2.8}, "Zn 3d": {"electrons_per_atom": 9.9, "centre_eV": -7.24, "lower_mark_eV": -7.4, "upper_mark_eV": -7.1}}, "states_at_the_fermi_level_per_eV_per_atom": 0.67, "mean_states_per_eV_per_atom_in_ranges_from_the_fermi_level": {"−1.5 to 0 eV": 0.65, "−0.3 to 0 eV": 0.66, "0 to 0.3 eV": 0.75, "0 to 1.5 eV": 0.83}, "shares_at_the_fermi_level_percent": {"Sc 3d": 72, "Cu 3d": 3, "Zn 3d": 1, "the rest": 25}, "states_at_the_fermi_level_per_eV_per_atom_of_its_element": {"Sc 3d": 0.96, "Cu 3d": 0.1, "Zn 3d": 0.017}}, "structure": {"cell": {"a": 3.293, "c": 9.939}, "sites": [["Sc", "1a", 0, 0, 0], ["Sc", "2g", 0, 0, 0.3403], ["Cu", "1d", 0.5, 0.5, 0.5], ["Zn", "2h", 0.5, 0.5, 0.1681]], "relaxed_in": "r²SCAN", "starting_structure": "a calculated one from the Alexandria database"}, "ground_state": {"method": "r²SCAN", "program": "our DFT code", "energy_above_hull_meV_per_atom": 2, "magnetic_order": "none"}, "notes_on_the_results": {"notes": ["Within 1.5 eV of the Fermi level the density of states, per eV and atom and averaged over about 0.1 eV, is highest (1.23) at +0.45 eV. It stays above half of that from −0.53 to +0.68 eV. Within 1.5 eV of the Fermi level it is lowest (0.21) at +0.85 eV."]}, "run_times": {"this_property": ["Our DFT code, r²SCAN single point with density of states (6 atoms, 484 k-points, 2,800-point k-mesh for the density of states): 27 s on 4 vCPUs (AMD EPYC)."]}}